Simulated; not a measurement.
{"formula": "Hf4IrPt3", "space_group": "Pmm2", "property": "optical response and colour of a metal", "method": {"name": "r²SCAN", "program": "dft", "known_error": "In our tests on 21 metals, its reflectance near 633 nm missed the measured one by 4 percentage points in the median, but by 19 to 28 in copper, TiN and AuAl₂, and in an earlier test by 38 in VN."}, "notes": ["The spectrum is that of independent particles, without local fields or spin–orbit coupling. The free electrons' damping isn't calculated, but taken as 0.1 eV. The transitions between bands are smeared by 0.1 eV, and their lifetimes, which would smooth peaks and dips, are left out.", "A reflectance is a flat surface's at normal incidence, and the colour is that of its mirror reflection in daylight. They and ε are means over polarisations. The film is free-standing and has that mean ε, and the sunlight is AM1.5G. The sphere is far smaller than the wavelength, and a value for a range is a mean over photon energy.", "The lowest plasmon is taken as the first energy at which ε₁ rises through zero with an ε₂ under 2, or under 5 if that zero is sharp. The strongest peak of energy loss can lie far higher. Over 8 eV ε₁ often grazes zero, so the plasmon can be many eV wide, and another zero could have counted. Its energy hasn't been tested against measurement."], "structure": {"cell": {"a": 3.353, "b": 4.294, "c": 10.271}, "sites": [["Hf", "1a", 0, 0, 0], ["Hf", "1b", 0, 0.5, 0.2901], ["Hf", "1c", 0.5, 0, 0.5091], ["Hf", "1d", 0.5, 0.5, 0.7892], ["Ir", "1a", 0, 0, 0.7408], ["Pt", "1b", 0, 0.5, 0.5542], ["Pt", "1c", 0.5, 0, 0.241], ["Pt", "1d", 0.5, 0.5, 0.0573]], "relaxed_in": "r²SCAN", "starting_structure": "a guess, made by putting other elements into another crystal's structure, and relaxing or resizing it with learned potentials"}, "values": {"unscreened_plasma_energy_of_free_electrons_eV": 3.77, "least_unscreened_plasma_energy_over_polarisations_eV": 3.33, "polarisation_of_plasmon_and_onset": "along a", "lowest_plasmon_eV": 14.11, "interband_onset_eV": null, "reflectance_percent": {"450 nm": 47, "550 nm": 49, "633 nm": 51, "650 nm": 51}, "permittivity_at_633_nm": {"ε1": -0.16, "ε2": 16}, "interband_ε2": {"0.5 eV": 64, "0.75 eV": 55, "1 eV": 48, "1.25 eV": 30, "1.5 eV": 22, "2 eV": 15, "3 eV": 15, "5 eV": 13}, "plasmonic_quality_−ε1/ε2_at_633_nm": 0.01, "colour_CIELAB": {"L*": 76, "a*": 0, "b*": 2, "C*": 2}, "sunlight_absorbed_by_an_opaque_piece_percent": 43, "daylight_through_a_10_nm_film_percent": 29, "width_of_hyperbolic_range_eV": 0.0, "absorption_of_a_small_sphere_in_water_um2_per_um3": {"400 to 700 nm": 15, "700 to 1350 nm": 5.8}, "mean_interband_ε2_from_800_to_2500_nm": 43}, "ground_state": {"method": "r²SCAN", "program": "dft", "energy_above_hull_meV_per_atom": 9, "magnetic_order": "none"}, "notes_on_the_results": {"notes": ["The free electrons' plasma energy is 3.77 eV (4.0 along a, 4.0 along b and 3.3 along c). The plasmon is given for light polarised along a, where the crystal conducts best. That polarisation's ε₁ first rises through zero at 3.34 eV, but with an ε₂ of 9.0 that is too damped to count as a plasmon. The lowest zero that is sharp, or has little loss, is the plasmon at 14.11 eV.", "Up to 8 eV, the mean ε₂ of the transitions between bands has a local peak of 13 at 5.2 eV. For light polarised along a, the ε₂ of the transitions between bands is already over 1 at 0.3 eV, the lowest energy that is looked at, so no onset is given. A clear window, in which it stays under 1 just above the plasmon, is looked for only where the plasmon lies under 5 eV.", "At 633 nm, by axis, ε is −11 + 19i along a, 4.3 + 14i along b and 6.6 + 14i along c. Depending on the polarisation, it reflects 67% along a, 43% along b and 42% along c, a contrast of 24 points by the unrounded values.", "Between 0.5 and 5 eV, a small sphere of it in water absorbs with its most prominent peak at 3.80 eV, where its cross-section for each volume is 32 μm² per μm³ and ε is 1.4 + 7.7i for the polarisation that absorbs most. The sphere's plasmon needs ε₁ near −3.5 and a small ε₂.", "From 1.56 eV to 3.33 eV, ε₁ is negative for one polarisation and positive for another, and that is the widest of several such stretches. But to count as hyperbolic it has to be larger in size than ε₂ in both, and no such range is 0.05 eV wide. Within that stretch it comes nearest at 2.06 eV, where ε is −8.8 + 17i along a, 5.5 + 14i along b and 7.4 + 14i along c."]}, "run_times": {"this_property": ["r²SCAN single point with independent-particle optics (8 atoms, 378 k-points, 189-point k-mesh for the optics, 174 bands, k·p interpolation between the k-points): 2.5 min on 4 vCPUs (AMD EPYC)."]}}